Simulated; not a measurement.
{"formula": "BiInGa2S6", "space_group": "C2/c", "property": "spin–orbit splittings at the band edges", "method": {"name": "r²SCAN with spin–orbit coupling", "program": "dft", "known_error": "In our tests on 11 semiconductors with no atom heavier than tellurium, r²SCAN's split-off energies were typically 5% under the measured ones (in Carrier and Wei, arXiv:cond-mat/0403409), while its gaps are usually too narrow, and its spin splittings have had only one test against measurement (Sakano et al., arXiv:1205.3005)."}, "notes": ["The bands, and so the gap, were made self-consistent with spin–orbit coupling, with no atom moved.", "The crystal has an inversion, which with time reversal keeps every level twofold, so no band's spins are split.", "The ground state's gap with the coupling is from another run, whose band edges were sought in another way.", "Coordinates of k are in the reciprocal axes of the conventional cell."], "caution": "The crystal's structure or ground state is in some doubt; see the notes after the results.", "values": {"r²SCAN_gap_without_the_coupling_eV": 1.75, "r²SCAN_gap_with_the_coupling_eV": 1.64, "valence_top_at": "zone-boundary point k = (1, 0, 0)", "conduction_bottom_at": "near k = (0.12, 0, −0.09)", "valence_spin_splitting_meV": 0, "valence_spin_splitting_coefficient_α_eV_Å": 0, "conduction_spin_splitting_meV": 0, "conduction_spin_splitting_coefficient_α_eV_Å": 0}, "structure": {"cell": {"a": 12.255, "b": 11.786, "c": 6.571, "beta": 101.11}, "sites": [["Bi", "4e", 0, 0.1015, 0.25], ["In", "4e", 0, 0.7144, 0.25], ["Ga", "8f", 0.188, 0.4134, 0.2956], ["S", "8f", 0.1214, 0.101, 0.6548], ["S", "8f", 0.1275, 0.2582, 0.1032], ["S", "8f", 0.1397, 0.4225, 0.6164]], "relaxed_in": "r²SCAN", "starting_structure": "a calculated one from the Alexandria database"}, "ground_state": {"method": "r²SCAN", "program": "dft", "energy_above_hull_meV_per_atom": 46, "magnetic_order": "none"}, "notes_on_the_results": {"notes": ["Without the coupling, neither edge is a threefold level that lies clear of the other bands, so no split-off energy is given.", "The remaining notes are on the crystal's structure and ground state.", "Spin–orbit coupling narrows the gap in r²SCAN little, if at all. In our tests on such compounds of Pb, Bi or Po, that gap was typically 20 to 30% narrower than HSE06's, which may itself be too wide."]}, "run_times": {"this_property": ["r²SCAN+SOC single point with band energies (20 atoms, 24 k-points, with a search for the band edges over many further k-points): 19 s on 16 vCPUs (AMD EPYC)."]}}